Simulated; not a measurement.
{"material": "amorphous SiO₂/largely crystalline HfO₂ with an oxide layer of 50% Al and 50% Mg", "family": "dipole layers between amorphous silica and largely crystalline hafnia", "design": {"dopant": "Al", "codopant": "Mg", "share": 50}, "added_cations_1e14_per_cm2": {"Al": 3.63, "Mg": 3.63}, "method": "Learned potentials made this structure. NEP89 quenched the two films, and PET-MAD relaxed them, and then, with every mass set to 25 u, melted the middle of the stack at 5000 K, held it at 3200 K for 4.5 ps, cooled it to 1400 K in 9 ps and then to 100 K, and relaxed it. r²SCAN at 500 eV (PAW, Γ point, dipole correction) then relaxed it for up to 12 steps, towards 0.12 eV/Å. Atoms tagged 0 stayed where the potentials put them, and those tagged 2 moved as one body. The undoped stacks' and crystalline oxides' values were calculated beforehand in the DFT code, with the same PAW files. A threshold shift is the vacuum step of a blank, which is the same stack with a layer of HfO₂, less this stack's.", "check_against_measurements": "This method missed its check: for six elements, differences between mean shifts were 0.32 V off, where 0.25 was allowed and predicting no change gives 0.44. That supports a large change's direction, and not its size. The other quantities are unchecked. Measured with Al alone, in other stacks: +40 mV for each 10¹⁴/cm² (Suarez-Segovia et al., IEEE Electron Device Letters), and +0.12 V for 0.56 nm of its oxide (Zheng et al., IEEE Transactions on Electron Devices, 2022).", "limits": "There is no silicon channel, gate metal or fixed charge, and the layer was put at the interface by hand. The potentials have no explicit long-range electrostatics. PET-MAD's energies favour large dipoles more than r²SCAN's do, so it probably exaggerates differences between layers. The slab's free faces can set its gap. The melt's height is fixed by an assumed volume for each oxide, which the added thickness mostly repeats.", "note": "This is one small glass. Its step scatters from glass to glass by 0.6 to 1.2 V, depending on the layer, so only the mean of many is a prediction. A state's shares are as the DFT code divides it among the atoms, and another division would give other shares.", "zero_of_the_shifts": "The blank only adds HfO₂ to HfO₂, which should shift nothing, yet its vacuum step lies 0.26 ± 0.05 V from that of the stack with no layer, for an unknown cause. So the zero of these shifts is unsure by about that much, and those from the blank were mostly more negative than the measured ones.", "threshold_shift_of_all_cells_V": {"mean": -0.264, "standard_error": 0.083, "cells": 128, "mean_from_the_stack_with_no_layer": 0.0}, "r2SCAN": {"vacuum_step_hafnia_less_silica_eV": -1.792, "slab_gap_eV": 3.827, "highest_filled_state_shares": {"Si": 0.04, "O": 0.95, "Hf": 0.0, "Mg": 0.01, "Al": 0.0}, "lowest_empty_state_shares": {"Si": 0.0, "O": 0.44, "Hf": 0.56, "Mg": 0.0, "Al": 0.0}, "threshold_shift_V": 0.312, "largest_force_left_eV_per_angstrom": 0.902, "dopants": {"Al": {"effective_coordination_number": 4.09, "oxygen_bond_angstrom": 1.784, "share_of_its_oxygens_on_Si": 0.53, "share_of_its_oxygens_on_Hf": 0.6}, "Mg": {"effective_coordination_number": 3.81, "oxygen_bond_angstrom": 2.021, "share_of_its_oxygens_on_Si": 1.0, "share_of_its_oxygens_on_Hf": 0.0}}, "Si_O_Si_bridges": 38, "oxygens_on_one_Si": 20, "O_O_bonds": 0}, "structure_from_the_learned_potentials": {"cell_angstrom": [10.5, 10.5, 28.0], "elements": "Si O Si O O O O O O Si O O Si O O O Si O O O Si O O O Si O O O O O Si O Si Si Si Si Si Si O O O O O Si Si O O O Si O O Si O Si Si O O Si O Si O O O O Si O O O O O Si O O Hf O O O O O O O O Hf Hf O Hf O O Hf O O O O O O O O O Hf Hf Hf Hf Hf Hf Hf O Hf O O O O O Hf Hf Hf Hf O O O Hf O O O Hf O O O Hf O O O O O Hf Hf O O O O Hf O Hf O O O Mg O Mg O O Al O O Al Al Mg O Mg Al O O O", "tags": "001010011000010001111111000001010000111000110110110101100110010001101110211221221112112121212112221212111221111211212211222211222212122112121221111111111111111111", "positions_angstrom": [[4.132, 8.754, 5.745], [2.688, 8.373, 5.043], [9.314, 9.616, 12.609], [7.721, 10.191, 6.106], [3.658, 7.686, 14.153], [3.812, 10.216, 6.353], [1.936, 1.716, 5.863], [6.481, 1.8, 10.116], [1.822, 2.153, 10.483], [5.612, 3.394, 6.457], [0.353, 2.418, 7.953], [10.269, 0.332, 6.459], [8.254, 7.881, 8.28], [9.357, 2.747, 10.13], [8.756, 3.938, 7.715], [3.432, 5.638, 8.163], [9.342, 2.672, 8.546], [4.12, 2.968, 10.042], [3.774, 0.246, 10.237], [4.094, 5.05, 14.713], [3.926, 9.126, 13.546], [6.357, 4.463, 10.302], [7.137, 6.34, 12.024], [1.649, 6.152, 9.918], [0.407, 1.832, 6.415], [3.043, 1.366, 8.132], [9.001, 9.326, 8.263], [4.945, 4.82, 6.033], [0.233, 7.231, 5.364], [1.146, 6.524, 13.082], [9.237, 6.753, 5.803], [3.382, 8.083, 9.533], [8.638, 3.799, 6.088], [2.546, 6.866, 8.788], [3.883, 5.871, 6.608], [1.753, 7.31, 5.89], [3.059, 9.305, 10.582], [6.854, 4.731, 11.812], [1.492, 9.528, 10.783], [9.83, 2.774, 5.587], [2.514, 5.866, 5.713], [5.71, 3.415, 8.061], [8.287, 9.932, 13.788], [0.425, 5.739, 14.361], [7.04, 8.724, 5.887], [3.126, 4.81, 12.514], [0.314, 10.011, 13.221], [8.46, 1.379, 8.068], [5.729, 3.096, 9.646], [9.2, 0.059, 11.312], [4.424, 7.41, 6.633], [7.719, 7.685, 11.276], [5.634, 8.903, 5.083], [4.242, 4.005, 13.427], [9.65, 3.462, 11.58], [9.16, 6.843, 7.426], [8.917, 5.226, 5.375], [3.164, 1.656, 9.728], [8.171, 7.242, 9.756], [3.354, 1.25, 6.564], [6.888, 8.104, 7.408], [9.217, 8.012, 12.043], [7.098, 3.296, 5.791], [4.581, 2.198, 6.052], [8.854, 0.055, 7.218], [10.326, 2.288, 12.511], [5.684, 4.14, 12.755], [1.863, 7.658, 7.51], [6.86, 8.994, 11.236], [5.141, 10.02, 14.204], [1.198, 10.215, 14.568], [8.114, 7.74, 5.14], [9.135, 1.532, 22.903], [7.053, 9.944, 15.325], [2.835, 5.04, 19.405], [6.326, 1.529, 22.953], [9.136, 5.034, 22.9], [3.019, 6.972, 17.227], [1.396, 3.28, 21.141], [3.892, 8.53, 22.904], [6.718, 8.043, 15.135], [7.283, 2.944, 17.296], [1.561, 8.489, 17.445], [10.43, 10.279, 22.53], [8.924, 2.251, 15.113], [1.451, 1.479, 17.494], [3.886, 1.537, 22.899], [2.533, 1.621, 19.208], [7.764, 1.531, 21.43], [2.747, 8.619, 19.203], [3.928, 6.78, 20.944], [9.583, 6.488, 14.763], [9.142, 8.532, 22.903], [0.119, 4.7, 11.342], [10.163, 2.133, 18.108], [3.884, 5.034, 22.904], [6.325, 5.03, 22.954], [3.921, 3.287, 20.944], [3.786, 3.26, 18.811], [5.18, 6.781, 22.53], [4.14, 6.807, 18.878], [2.515, 5.032, 21.428], [8.638, 3.131, 18.769], [3.16, 5.046, 16.487], [8.932, 6.849, 18.772], [6.646, 3.281, 21.14], [10.433, 6.781, 22.525], [2.784, 10.28, 14.094], [4.708, 5.053, 17.857], [5.17, 1.62, 19.013], [7.897, 1.394, 19.34], [9.172, 3.28, 20.946], [7.703, 6.376, 15.324], [4.256, 1.097, 15.296], [7.763, 5.031, 21.429], [4.313, 10.161, 18.706], [9.175, 10.279, 20.946], [1.077, 5.031, 22.951], [3.892, 2.516, 13.931], [9.069, 10.349, 18.637], [1.076, 1.53, 22.957], [6.333, 8.532, 22.955], [6.65, 10.28, 21.138], [5.176, 3.281, 22.528], [2.96, 0.043, 17.021], [7.875, 6.483, 17.217], [6.651, 6.782, 21.143], [5.183, 10.279, 22.528], [1.4, 10.281, 21.141], [3.926, 10.278, 20.947], [5.269, 8.433, 18.79], [9.176, 6.782, 20.943], [2.176, 3.454, 17.279], [2.519, 8.532, 21.43], [2.512, 1.531, 21.43], [0.522, 10.175, 18.149], [8.228, 5.005, 19.343], [1.402, 6.783, 21.136], [7.061, 4.586, 15.003], [10.426, 3.28, 22.53], [0.993, 1.256, 15.204], [7.768, 8.531, 21.431], [1.083, 8.529, 22.953], [0.177, 7.268, 18.04], [8.212, 8.624, 19.286], [0.595, 0.744, 11.237], [0.332, 4.152, 14.337], [2.035, 4.257, 10.829], [3.859, 8.946, 11.97], [8.294, 10.178, 16.885], [7.441, 2.973, 15.446], [6.293, 1.595, 15.279], [5.524, 0.054, 16.987], [2.826, 6.233, 13.722], [10.366, 2.498, 14.29], [7.362, 0.258, 10.656], [1.008, 9.034, 15.608], [0.352, 6.706, 11.304], [5.956, 1.758, 17.394], [4.426, 2.555, 16.795], [8.215, 3.932, 12.18], [1.763, 5.959, 15.303]]}, "structure_after_r2SCAN": {"cell_angstrom": [10.5, 10.5, 28.0], "elements": "Si O Si O O O O O O Si O O Si O O O Si O O O Si O O O Si O O O O O Si O Si Si Si Si Si Si O O O O O Si Si O O O Si O O Si O Si Si O O Si O Si O O O O Si O O O O O Si O O Hf O O O O O O O O Hf Hf O Hf O O Hf O O O O O O O O O Hf Hf Hf Hf Hf Hf Hf O Hf O O O O O Hf Hf Hf Hf O O O Hf O O O Hf O O O Hf O O O O O Hf Hf O O O O Hf O Hf O O O Mg O Mg O O Al O O Al Al Mg O Mg Al O O O", "tags": "001010011000010001111111000001010000111000110110110101100110010001101110211221221112112121212112221212111221111211212211222211222212122112121221111111111111111111", "positions_angstrom": [[4.132, 8.754, 5.745], [2.688, 8.373, 5.043], [9.17, 9.55, 12.677], [7.721, 10.191, 6.106], [3.521, 7.59, 14.159], [3.812, 10.216, 6.353], [1.936, 1.716, 5.863], [6.395, 1.789, 10.129], [1.731, 2.131, 10.459], [5.612, 3.394, 6.457], [0.353, 2.418, 7.953], [10.269, 0.332, 6.459], [8.254, 7.881, 8.28], [9.304, 2.699, 10.129], [8.756, 3.938, 7.715], [3.432, 5.638, 8.163], [9.342, 2.672, 8.546], [4.045, 2.964, 10.026], [3.672, 0.241, 10.278], [3.937, 5.0, 14.691], [3.769, 9.053, 13.602], [6.26, 4.448, 10.315], [7.057, 6.314, 12.004], [1.609, 6.135, 9.874], [0.407, 1.832, 6.415], [3.043, 1.366, 8.132], [9.001, 9.326, 8.263], [4.945, 4.82, 6.033], [0.233, 7.231, 5.364], [1.072, 6.49, 12.939], [9.237, 6.753, 5.803], [3.327, 8.091, 9.573], [8.638, 3.799, 6.088], [2.546, 6.866, 8.788], [3.883, 5.871, 6.608], [1.753, 7.31, 5.89], [2.942, 9.309, 10.607], [6.772, 4.709, 11.815], [1.367, 9.527, 10.775], [9.83, 2.774, 5.587], [2.514, 5.866, 5.713], [5.71, 3.415, 8.061], [8.118, 9.645, 13.881], [0.269, 5.738, 14.185], [7.04, 8.724, 5.887], [3.039, 4.72, 12.475], [0.164, 10.014, 13.274], [8.46, 1.379, 8.068], [5.656, 3.084, 9.638], [9.013, 0.064, 11.44], [4.424, 7.41, 6.633], [7.638, 7.655, 11.254], [5.634, 8.903, 5.083], [4.157, 3.955, 13.42], [9.569, 3.45, 11.561], [9.16, 6.843, 7.426], [8.917, 5.226, 5.375], [3.089, 1.649, 9.727], [8.146, 7.226, 9.746], [3.354, 1.25, 6.564], [6.888, 8.104, 7.408], [9.138, 7.999, 11.993], [7.098, 3.296, 5.791], [4.581, 2.198, 6.052], [8.854, 0.055, 7.218], [10.268, 2.279, 12.479], [5.613, 4.127, 12.785], [1.863, 7.658, 7.51], [6.732, 8.932, 11.217], [5.019, 9.852, 14.303], [1.051, 10.24, 14.612], [8.114, 7.74, 5.14], [8.95, 1.466, 22.941], [6.893, 9.736, 15.442], [2.672, 4.964, 19.446], [6.141, 1.464, 22.991], [8.951, 4.968, 22.938], [2.507, 7.0, 17.344], [1.211, 3.215, 21.179], [3.706, 8.465, 22.942], [6.655, 7.817, 15.64], [7.175, 2.787, 17.302], [1.376, 8.793, 17.561], [10.245, 10.213, 22.568], [8.808, 2.111, 15.022], [1.224, 1.695, 17.487], [3.701, 1.471, 22.937], [2.37, 1.728, 19.192], [7.578, 1.466, 21.468], [2.541, 8.645, 19.31], [3.742, 6.714, 20.982], [9.397, 6.496, 14.43], [8.957, 8.467, 22.942], [0.017, 4.696, 11.285], [10.209, 2.87, 17.947], [3.698, 4.968, 22.942], [6.14, 4.964, 22.992], [3.736, 3.222, 20.982], [3.691, 3.253, 18.786], [4.995, 6.715, 22.568], [3.804, 6.814, 18.908], [2.33, 4.966, 21.466], [8.506, 3.155, 18.76], [2.966, 5.182, 16.443], [8.688, 6.816, 18.874], [6.461, 3.216, 21.178], [10.248, 6.715, 22.563], [2.653, 10.214, 14.183], [4.496, 5.185, 17.804], [5.076, 1.553, 19.077], [8.005, 1.297, 19.332], [8.987, 3.214, 20.984], [7.722, 6.185, 15.397], [4.179, 1.06, 15.313], [7.578, 4.966, 21.468], [4.143, 10.133, 18.762], [8.99, 10.214, 20.984], [0.891, 4.966, 22.989], [3.845, 2.453, 13.923], [8.898, 10.048, 18.727], [0.891, 1.464, 22.995], [6.147, 8.467, 22.993], [6.464, 10.214, 21.176], [4.99, 3.216, 22.566], [2.729, -0.035, 17.171], [8.603, 5.936, 17.096], [6.466, 6.717, 21.181], [4.998, 10.214, 22.566], [1.214, 10.216, 21.18], [3.741, 10.212, 20.985], [5.007, 8.361, 18.782], [8.991, 6.717, 20.982], [2.198, 3.54, 17.194], [2.333, 8.466, 21.468], [2.327, 1.466, 21.468], [0.278, 10.569, 18.18], [7.86, 4.963, 19.409], [1.217, 6.717, 21.174], [6.972, 4.448, 15.076], [10.241, 3.214, 22.568], [0.913, 1.302, 15.206], [7.583, 8.466, 21.469], [0.898, 8.464, 22.991], [-0.338, 8.15, 18.445], [7.694, 8.451, 19.332], [0.44, 0.73, 11.226], [0.124, 4.154, 14.256], [1.941, 4.244, 10.778], [3.695, 8.948, 12.022], [8.096, 10.116, 16.986], [7.342, 2.812, 15.462], [6.19, 1.439, 15.298], [5.351, -0.057, 17.038], [2.704, 6.153, 13.636], [10.247, 2.479, 14.248], [7.19, 0.236, 10.75], [0.772, 9.105, 15.687], [0.241, 6.705, 11.178], [5.862, 1.613, 17.457], [4.353, 2.422, 16.848], [8.131, 3.899, 12.168], [1.573, 5.942, 15.176]]}, "run_times": ["melt and quench of 2 cells with the learned potential PET-MAD, 64 runs (162 atoms): 2,383 to 5,736 s each on 4 vCPUs (AMD EPYC, Intel Xeon).", "r²SCAN relaxation, 128 runs (162 atoms): 90 to 1,083 s each on 16 vCPUs (AMD EPYC, Intel Xeon).", "HSE06 single point, 4 runs (162 atoms): 473 to 665 s each on 16 vCPUs (AMD EPYC, Intel Xeon)."]}